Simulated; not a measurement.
{"formula": "Ba2SrWO6", "space_group": "R-3", "property": "point defect", "of": {"defect": "Li on Sr's site"}, "method": {"name": "r²SCAN supercell at one k-point, searched from several starting structures in PBEsol, corrected for its size, and set against HSE06's band edges", "program": "VASP 6.6.1, with our DFT code for the band edges and the permittivity, and pydefect 0.10.1 for the correction", "known_error": "Twenty-four acceptors' levels were 0.26 eV from measured ones on average, and mostly too deep; formation energies were 0.5 eV off for Schottky and Frenkel pairs, nearly all in halides, and a like calculation of neutral oxygen vacancies was 0.8 eV off."}, "notes": ["Charges from +1 to −1 were calculated, in a supercell of 60 atoms whose images lie 10.4 Å apart. There, at one mean-value k-point, away from Γ, VASP relaxed ten defect structures with PBEsol, and then, with r²SCAN, the best at each charge that the defect held. A relaxation stops, often at its first step in the second functional, once it is predicted to gain under 4 meV more in the first or 8 meV in the second, and that gain is counted. One that runs out of steps may have up to 50 meV left. The size correction (after Kumagai and Oba) uses a static permittivity of 21 to 43 by axis.", "This Li has no valence electron left to give once the defect's charge is −1, so at +1 the further holes are on the host's atoms. Only the nearest neighbours are listed, so longer bonds may be left out. In such a compound of W, HSE06's gap may be too wide as well as too narrow, and the levels' depths err with it. The edges' error also passes into the formation energies of charged states, and of those with a shallow or localised carrier.", "The remaining notes are on the crystal's structure and ground state.", "In a wide-gap oxide of Ti, V, Nb, Ta, Mo or W, the gap in r²SCAN is typically 0 to 15% below the measured edge of absorption, by our tests."], "caution": "Some of these results are doubtful; see the notes after them.", "values": {"host_band_gap_eV": 4.44, "stable_charges": [1, -1], "transition_levels": [{"charges": "+1/-1", "above_valence_band_eV": 1.2, "below_conduction_band_eV": 3.24}], "formation_energy_with_fermi_level_at_valence_band_top_eV": {"+1": -0.05, "0": 1.36, "-1": 2.35}, "formation_energy_with_fermi_level_in_mid_gap_eV": 0.13, "growth_for_these_energies": {"favours_the_defect": "most", "chemical_potentials_from_elements_at_0_K_eV": {"Li": -2.42, "Sr": -5.13}, "in_equilibrium_with": ["O₂ gas at 1000 K and 1 bar", "solid Ba₃WO₆ (structure by analogy)", "solid Li₂O from the Materials Project", "solid Li₂Ba₅W₃O₁₅ from the Materials Project"]}}, "structure": {"cell": {"a": 6.125, "c": 14.634}, "sites": [["Ba", "6c", 0, 0, 0.2525], ["Sr", "3a", 0, 0, 0], ["W", "3b", 0, 0, 0.5], ["O", "18f", 0.0444, 0.4612, 0.2426]], "relaxed_in": "r²SCAN", "starting_structure": "a calculated one from the Materials Project"}, "ground_state": {"method": "r²SCAN", "program": "our DFT code", "energy_above_hull_meV_per_atom": 0, "magnetic_order": "none"}, "notes_on_the_results": {"notes": ["Aligned by the mean electrostatic potential, HSE06's valence-band top lies 0.72 eV below r²SCAN's, and its conduction-band bottom 0.36 eV above r²SCAN's, whose gap is 3.36 eV with the supercell's settings. These values leave out spin–orbit coupling, which narrows the ground state's gap by 0.02 eV. Unless it is said below, a deep level stays put while those edges move, so its depth changes by that edge's shift.", "The level (+1/−1) takes more than one electron at once (negative U), and there the charge 0 lies 0.21 eV higher.", "At a charge of −1, it has 4 O at 2.07 to 2.61 Å, where Sr had 6 O at 2.43 Å (of which 2 O are now 2.65 Å away), and lies 0.4 Å off the site. At a charge of +1, it has 5 O at 2.01 to 2.63 Å, where Sr had 6 O at 2.43 Å (of which 1 O is now 3.09 Å away), and lies 0.5 Å off the site, and one O atom has moved 0.9 Å off its site, and two O have formed a bond of 1.50 Å.", "The following capture's numbers are only for information, and aren't settled, since its level may in truth be shallow. At a charge of 0 the defect can capture an electron from the conduction-band bottom, which frees 3.44 eV. The atoms then move, by 7.9 amu^½ Å in mass-weighted distance, and give 1.69 eV to phonons, so the emission peaks at 1.76 eV. Of that relaxation, 0.37 eV is the correction for the cell's size, mostly for the ions' polarisation beyond it. The motion and its forces are only those within the cell. By the forces that set off that motion, the phonons' mean energy is 50 meV, and so the Huang–Rhys factor is 34. That makes the band 0.68 eV wide at half its height in the cold, and 0.79 eV at 300 K. The two states' parabolas cross 0.46 eV up, which is the classical barrier to capture without light. Any error in HSE06's gap passes into these energies. This capture is at the level (0/−1), 0.99 eV above the valence-band top and 3.44 eV below the conduction-band bottom. That isn't among the levels above, since the state at a charge of 0 misses being stable by 0.21 eV where it comes nearest. In that state, with one unpaired electron and 89% of the atoms' spin on two O, it has 5 O at 2.09 to 2.57 Å, where Sr had 6 O at 2.43 Å (of which 1 O is now 2.74 Å away), and lies 0.4 Å off the site.", "O₂ is taken as no richer than at 1000 K and 1 bar, and all else is at 0 K. With the Fermi level less than 0.05 eV above the valence-band top, or less than 2.09 eV below the conduction-band bottom, its energy is below zero, so it would form until it had pushed the Fermi level back.", "Another form of this crystal is 1 meV per atom lower, so this one may be unstable to a distortion that this supercell can't hold."]}, "run_times": {"this_property": ["Our DFT code, r²SCAN single point (10 atoms, 4×4×4 k-mesh): 7 s on 4 vCPUs (AMD EPYC).", "Our DFT code, HSE06 single point with band energies (10 atoms, 3×3×3 k-mesh, bands at 2 k-points): 21 s on 16 vCPUs (AMD EPYC).", "Our DFT code, r²SCAN single point with band energies (10 atoms, 5×5×5 k-mesh, bands at 4 k-points): 6 s on 4 vCPUs (AMD EPYC).", "Our DFT code, r²SCAN DFPT Γ-point phonons, permittivity and Born charges with their ground state (10 atoms, 4×4×4 k-mesh, further k-points of its own for the field's response): 17 s on 16 vCPUs (AMD EPYC).", "pydefect, finite-size charge corrections, 10 runs: 2 to 3 s each on 4 vCPUs, summing to 24 s.", "Its runs, timed or not, include those on the perfect crystal, and any on an element, but not those behind its hull of competing phases."]}}